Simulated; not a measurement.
{"step": "SiBr3Cl* → SiBr3* + Cl*", "face": "ScSi(010)", "about": "Part of a network of reactions for the thermal atomic layer deposition of ScSi on itself. The slab was cut from the crystal at rev-vdW-DF2's lattice (a = 3.975, b = 9.870, c = 3.658 Å), and is 7.6 Å thick, with its lowest 50% of atoms held and Sc and Si outermost. In rev-vdW-DF2 it had the lowest surface energy of 26 endings of 9 low-index faces that aren't polar, each in its smallest cell, at chemical potentials midway between those of the film's equilibria with its two neighbouring solids. In rev-vdW-DF2's tests of this slab with Cl, CO and an adatom, a finer k-mesh than the energies' moved an energy of adsorption by up to 0.01 eV (0.6%), a wider cell (where the site was the same) by 0.007 eV (0.3%), and more held layers by 0.02 eV (1.1%), where the percentages are of those energies' mean size. Its low work function can bring the program's warning of density in the vacuum, but 7.5 Å more vacuum moved the energies of HN(CH₃)₂, CH₃ and Br by at most 0.001 eV (0.1% of their binding).", "method": "Plane-wave PAW DFT in our DFT code. rev-vdW-DF2 made the structures and vibrations, from starts that learned potentials proposed, and r²SCAN+rVV10, optB88-vdW and RPBE are single points on those structures. optB88-vdW is close kin to rev-vdW-DF2, so their agreement shows little, and RPBE has no dispersion, so it binds large fragments too weakly. A star marks what is adsorbed. Each fragment is alone in its cell on a clean face, where a film that grows is crowded and rough. Energies are electronic, with no zero-point energy unless they say so. The slab is Sc32Si32, with its lowest 32 atoms held, in a cell of 1.16 nm² by 25 Å, with a dipole correction. Its k-mesh is 2×2 shifted for structures and 3×3 for energies, which are extrapolated from a Gaussian smearing of 0.2 eV. Each energy had a search for lower electronic states. rev-vdW-DF2's also tested for a magnet, and the other methods have spin only where it found one. Wavenumbers are with the slab held still, so by the reduced mass the stretch of a bond to one of its atoms is too low, by up to about half where that atom is much the lighter. Reactants and products are each at their lowest found, and apart, from runs that aren't among those timed here. For a metal complex that any cycle doses, a whole silane, H2, O2, O3 and N2O, that is only among the forms in which it lands from the gas. Free molecules and solids were relaxed in rev-vdW-DF2 too, in cells and meshes of their own, and each method has one cutoff for them and the slab. Atoms count as bonded within 1.22 times the sum of their covalent radii plus 0.1 Å, and hollows of different stacking aren't told apart.", "search": "The learned potential PET-MAD began 18 scans and 40 guesses with the bonds half made, and refined the lowest. DFT tried 1 of the lowest paths, and a lower one may exist. Moves between sites and conformers are taken to be faster than the step. One calculator jumped between all these structures, which is the likely cause of any warning on its trajectory's energy.", "known_errors": ["Against 15 barriers of small molecules on Ru, Rh, Ir and NiAl, derived from measurements (three are those of functionals that match molecular beams, one of them RPBE), the mean absolute error was 0.41 eV (46% of the mean size) in rev-vdW-DF2, 0.50 (55%) in r²SCAN+rVV10, 0.35 (39%) in optB88-vdW and 0.16 (18%) in RPBE. On average rev-vdW-DF2 put the 7 from the gas 0.56 eV (77%) too low, the 5 splittings on the surface 0.29 eV (31%) too low and the 3 recombinations 0.28 eV (22%) too high. In rev-vdW-DF2, 29 differences between them of over 0.2 eV (0.87 on average) were 58% off, and 86% had the right sign. So rev-vdW-DF2 missed our pass mark (0.2 eV and 25%, with differences under 50% off and 85% right in sign). RPBE met it. Trends between faces are barely tested. No measured case had a halogen, a precursor or a large ligand, or was on Mo or a silicide.", "A random 162 steps were searched again on PET-MAD alone, about three times as hard and from another seed. In rev-vdW-DF2 its top was over 0.1 eV lower (about 14% of a typical barrier) in 24, and that much higher in 11. Only 10 of the lower ones were converged saddles that lead to the products, and those were at most 0.5 eV lower.", "As a test of the program alone, VASP made r²SCAN+rVV10 single points on the same structures for 1099 steps of smaller fragments without spin. Its barriers differed from our DFT code's by a mean 0.004 eV (0.6% of their mean size), and by at most 0.03."], "outcome": "On the lowest proposed path DFT couldn't converge this step's saddle, so the barrier is only an estimate, which may be too high or too low. The top is no stationary point: DFT relaxed it with its reacting coordinates held where PET-MAD's path was highest, and with springs on any other bond within the adsorbate that was about to part. ", "reaction_energy_eV": {"rev-vdW-DF2": -1.25, "r²SCAN+rVV10": -1.4, "optB88-vdW": -1.27, "RPBE": -1.38, "range": "0.15 eV, 11% of their mean size (0.15 eV without RPBE)", "signs": "agree"}, "in_rev-vdW-DF2": {"apart": {"SiBr3Cl*": "Cl to 2 Sc; Br to 2 Sc (×2)", "SiBr3*": "Br to 2 Sc; Si to 1 Sc; Br to 1 Sc", "Cl*": "Cl to 2 Sc"}, "at_the_top": {"bonds_to_the_slab_Å": {"Cl1–Sc(s)": [2.83, 2.9], "Br3–Sc(s)": [2.83, 2.98], "Br5–Sc(s)": [2.77, 3.12]}, "own_bonds_Å": {"Cl1–Si2": 2.39, "Si2–Br3": 2.7, "Si2–Br4": 2.3, "Si2–Br5": 2.68}, "bader_charge_e": -1.6, "bader_charges_e": {"Cl1": -0.73, "Si2": 1.06, "Br3": -0.66, "Br4": -0.62, "Br5": -0.65}, "work_function_eV": {"clean": 2.93, "with_it": 4.3}, "d_band_centre_of_the_bonded_atoms_when_clean_eV": 1.38, "largest_move_of_a_slab_atom_Å": 0.25, "wavenumbers_cm-1": "4 23 27 49 61 74 102 111 118 134 144 153 203 261 357", "structure_Å": "Cl1 0.00 0.00 2.32; Si2 -1.65 -1.69 2.72; Br3 -3.31 0.41 2.41; Br4 -1.63 -1.67 5.02; Br5 0.47 -3.31 2.44; Sc(s) -1.50 1.32 0.22; Sc(s) 1.36 -1.31 0.22; Sc(s) -3.91 -1.19 0.16; Sc(s) -0.95 -3.94 0.14"}}, "notes": ["SiBr3Cl* is taken as it lands from the gas, with no full bond from its Si to the slab. A form with one may be much lower, and may be the one in which it lands on another face.", "Past the top further bonds part, to give SiBr* + 2 Br* + Cl*, so the path doesn't end at the equation's products, and any backward rate follows only from detailed balance."], "doubts": ["Some of these results are doubtful; see the notes after them."], "notes_on_the_results": {"doubts": ["On PET-MAD the molecule broke as it landed in 103 of 112 tries, so it probably also has a faster way to split than this one."]}, "run_times": ["a search for a fragment's poses with the learned potential PET-MAD (69 atoms): 620 s on 16 vCPUs (AMD EPYC).", "a search for a step's saddles with the learned potential PET-MAD (69 atoms): 1,640 s on 16 vCPUs (AMD EPYC).", "rev-vdW-DF2 search for a saddle and its ends in our DFT code, with the learned potential PET-MAD choosing the steps (69 atoms): 2,607 s on 16 vCPUs (Intel Xeon).", "rev-vdW-DF2 relaxation of a slab in our DFT code (64 atoms): 66 s on 16 vCPUs (Intel Xeon).", "rev-vdW-DF2 single point on a slab in our DFT code, with a search for lower electronic states, 3 runs (64 to 69 atoms): 26 to 269 s each on 16 vCPUs (AMD EPYC, Intel Xeon).", "r²SCAN+rVV10 single point on a slab in our DFT code, with a search for lower electronic states, 2 runs (64 to 69 atoms): 99 to 142 s each on 16 vCPUs (AMD EPYC).", "optB88-vdW single point on a slab in our DFT code, with a search for lower electronic states, 2 runs (64 to 69 atoms): 33 to 34 s each on 16 vCPUs (AMD EPYC).", "RPBE single point on a slab in our DFT code, with a search for lower electronic states, 2 runs (64 to 69 atoms): 30 to 48 s each on 16 vCPUs (AMD EPYC, Intel Xeon).", "rev-vdW-DF2 force constants of an adsorbate by finite differences in our DFT code (69 atoms): 482 s on 16 vCPUs (Intel Xeon)."]}